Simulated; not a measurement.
{"series": "The midpoint of the slip by 1/3[1 -1 0 0] on (0 0 0 1) in hcp Co(1−x)W(x)", "what_changes": "the composition", "about": "These values are gathered from the members' own records, and the series may have further members that aren't given here. A pair of members is compared in the methods that have both. The methods disagree on it if two put it in opposite orders, each by more than any stated margin, and it's otherwise too close to tell if one is within that margin. Signs are counted likewise. A percentage is null where the mean size is within the margin. Agreement between methods doesn't show that they're right.", "quantities": [{"quantity": "the fault's energy, in mJ/m²", "methods_and_checks": ["The energy of slip hasn't been checked against measurements."], "members": [{"member": "x = 0"}, {"member": "x = 0.083"}]}]}